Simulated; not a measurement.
{"formula": "Cs2TiI4Cl2", "space_group": "C2/m", "property": "relaxed structure and formation energy", "method": {"name": "r²SCAN+rVV10", "program": "dft"}, "notes": ["A learned potential took the relaxation's first steps, and DFT finished it. No distortion of lower symmetry was looked for, except any that an order of spins or orbitals brings, so the crystal may be unstable against one.", "The values with spin–orbit coupling rest on a further run, with no atom moved. All the others leave it out.", "The hull is built from a list of measured and predicted phases of these elements, in the same method. Most of those were relaxed by a learned potential and then loosely by DFT, which in a few left the potential's cell as it was.", "In our tests the cohesive energies of 22 transition metals missed by 0.4 eV per atom on average, and a compound carries its elements' errors in proportion.", "The formation energy is relative to bcc Cs, ω-Ti (lower in r²SCAN+rVV10 than its usual form), solid I₂ and Cl₂ molecules.", "Our list of phases has no other structure of this formula, so none was compared.", "The gap of a halide in r²SCAN+rVV10 is typically 25 to 35% too narrow, by our tests.", "With spin–orbit coupling a gap in r²SCAN+rVV10 is usually too narrow, so it needn't be nearer the real one than the gap without."], "values": {"formation_energy_eV_per_atom": -1.596, "energy_above_hull_meV_per_atom": 35, "cohesive_energy_eV_per_atom": 3.25, "band_gap_eV": 1.19, "gap_is_direct": false, "least_direct_gap_eV": 1.25, "density_g_per_cm3": 4.4, "volume_Å3_per_atom": 37.4, "magnetic_order": "none", "formation_energy_with_spin_orbit_eV_per_atom": -1.588, "band_gap_with_spin_orbit_eV": 1.07, "least_direct_gap_with_spin_orbit_eV": 1.12, "dimensions_of_bonding": 3, "is_polar": false, "nearest_neighbours_Å": {"Ti–Cl": 2.31, "Ti–I": 2.78, "Cs–Cl": 3.59}, "neighbours": {"Cs": "3 Cl (1 at 3.59 and 2 at 4.00 Å) and 8 I at 3.85 to 3.97 Å", "Ti": "2 Cl at 2.31 Å (180° apart) and 4 I at 2.78 Å [TiCl₂I₄ octahedron]", "I": "1 Ti at 2.78 Å and 4 Cs at 3.85 to 3.97 Å", "Cl": "1 Ti at 2.31 Å and 3 Cs (1 at 3.59 and 2 at 4.00 Å)"}, "lowest_mixture_of_other_formulas": [{"formula": "Cs2TiI6", "space_group": "Fm-3m", "share_of_atoms": 0.667, "formation_energy_eV_per_atom": -1.33, "structure_is_from": "the Materials Project"}, {"formula": "Cs2TiCl6", "space_group": "Fm-3m", "share_of_atoms": 0.333, "formation_energy_eV_per_atom": -2.236, "structure_is_from": "the Materials Project"}], "energy_above_that_mixture_meV_per_atom": 35}, "structure": {"cell": {"a": 13.059, "b": 7.972, "c": 6.53, "beta": 97.97}, "sites": [["Cs", "4i", 0.3404, 0, 0.6952], ["Ti", "2a", 0, 0, 0], ["I", "8j", 0.0982, 0.2458, 0.7964], ["Cl", "4i", 0.1377, 0, 0.2642]], "relaxed_in": "r²SCAN+rVV10", "before_relaxation": {"source": "a calculated one from the Alexandria database", "space_group": "C2/m", "cell": {"a": 13.594, "b": 8.193, "c": 6.832, "beta": 95.89}, "sites": [["Cs", "4i", 0.3394, 0, 0.7154], ["Ti", "2a", 0, 0, 0], ["I", "8j", 0.0938, 0.2425, 0.7959], ["Cl", "4i", 0.1321, 0, 0.2423]]}}, "notes_on_the_results": {"notes": ["No moments survive from a start with parallel spins.", "The band gap is indirect, from a point near k = (0, 0, 0.33) to the zone-boundary point k = (1, 0, −0.5). The least direct gap lies at a point near k = (0.11, 0, 0.33). Here k is in the reciprocal axes of the conventional cell."], "on_the_method": {"known_error": "On compounds with a large volume per atom in our tests, it missed measured formation enthalpies by 0.06 eV per atom and volumes by 1.7% on average. Its competing phases and elements may have used any of our builds. Put on one zero, their energies agreed within 0.13 meV per atom in nine of ten, but about one magnetic run in fifty ended in another state."}}, "run_times": {"relaxation_and_ground_state": ["The learned potential PET-MAD, first guess at the structure, which DFT may not use (9 atoms): 16 s on 4 vCPUs (AMD EPYC).", "r²SCAN+rVV10 single point, 2 runs (9 atoms): 7 s (24 k-points) and 16 s (30 k-points, spin-polarised) on 4 vCPUs (Intel Xeon).", "r²SCAN+rVV10 relaxation, 2 runs (9 atoms): 13 s (30 k-points, 7 steps) and 17 s (135 k-points, 4 steps) on 16 vCPUs (Intel Xeon).", "r²SCAN+rVV10 single point with band energies, 2 runs (9 atoms, 30 k-points): 6 s (bands at 45 k-points) and 10 s (bands at 76 k-points) on 16 vCPUs (Intel Xeon).", "r²SCAN+rVV10+SOC single point with band energies, 2 runs (9 atoms, 24 k-points): 10 s (with a search for the band edges over many further k-points) and 13 s (bands at 13 k-points) on 16 vCPUs (Intel Xeon).", "Together these used 21 vCPU-minutes."]}}